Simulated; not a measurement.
{"formula": "V4Cr3Al", "space_group": "P4/mmm", "property": "plasma frequency and Fermi velocity", "method": {"name": "r²SCAN", "program": "The DFT code and BoltzTraP2 26.3.1", "known_error": "In our tests on 28 metals, its plasma frequencies missed the measured ones by 13% in the median and were mostly too high, most of all in the magnets Fe and FeSn, at 1.7 and 2.6 times the measured."}, "notes": ["BoltzTraP2 interpolated the bands from 189 irreducible k-points. The sums over the Fermi surface are at 300 K, without spin–orbit coupling. The plasma frequency is Drude's, unscreened. All electrons are taken to have one mean free path λ, which isn't calculated. Correlations that make electrons heavier are left out.", "These are the figures of the magnetic order that is given, and can change much with that order.", "The remaining notes are on the crystal's structure and ground state.", "r²SCAN puts the magnetic metals Cr, Fe and Co too low in energy beside many of their compounds, so one that has been made can seem unstable, most of all where that element is among its competing phases.", "r²SCAN can give a metal moments that are too large, or that the real one lacks, and can choose the wrong order."], "values": {"plasma_frequency_eV": 3.5, "rms_fermi_velocity_1e5_m_per_s": 2.8, "resistivity_times_mean_free_path_1e-16_ohm_m2": 11.9, "lowest_plasma_frequency_eV": 3.41, "highest_plasma_frequency_eV": 3.67, "resistivity_times_mean_free_path_along_best_axis_1e-16_ohm_m2": 11.1, "resistivity_times_mean_free_path_along_worst_axis_1e-16_ohm_m2": 12.4, "spin_polarisation_of_current_percent": -40}, "structure": {"cell": {"a": 4.195, "c": 5.926}, "sites": [["V", "4i", 0, 0.5, 0.2369], ["Cr", "1a", 0, 0, 0], ["Cr", "1b", 0, 0, 0.5], ["Cr", "1c", 0.5, 0.5, 0], ["Al", "1d", 0.5, 0.5, 0.5]], "relaxed_in": "r²SCAN", "starting_structure": "a calculated one from the Alexandria database"}, "ground_state": {"method": "r²SCAN", "program": "dft", "energy_above_hull_meV_per_atom": 96, "magnetic_order": "ferrimagnetic"}, "notes_on_the_results": {"notes": ["The plasma frequency is 3.41 eV in the ab plane and 3.67 along c, with a root mean square of 3.50.", "The resistivity times λ is 12.4 × 10⁻¹⁶ Ω m² in the ab plane and 11.1 along c, with a harmonic mean of 11.9.", "The mean plasma frequency is 1.92 eV for the majority spin and 2.93 eV for the minority spin, which add in squares. In these sums the two spins have 0.19 and 0.59 states per eV and atom, with root-mean-square velocities of 3.13 and 2.69 × 10⁵ m/s. With one relaxation time, the current's spin polarisation is 40%, in favour of the minority spin."]}, "run_times": {"this_property": ["r²SCAN single point with band energies, 3 runs (8 atoms, 864 k-points, spin-polarised): from 13 s (bands at 84 k-points) to 15 s (bands at 320 k-points) on 16 vCPUs, summing to 41 s.", "BoltzTraP2, band interpolation and Boltzmann transport, 2 runs (8 atoms, 16 bands): 6 s (84 irreducible k-points) and 7 s (189 irreducible k-points) on 4 vCPUs (AMD EPYC).", "Together these used 12 vCPU-minutes."]}}